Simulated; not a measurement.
{"material": "amorphous SiO₂/largely crystalline HfO₂ with an oxide layer of 50% Be and 50% V", "family": "dipole layers between amorphous silica and largely crystalline hafnia", "design": {"dopant": "V", "codopant": "Be", "share": 50}, "added_cations_1e14_per_cm2": {"Be": 3.63, "V": 3.63}, "method": "Learned potentials made this structure. NEP89 quenched the two films, and PET-MAD relaxed them, and then, with every mass set to 25 u, melted the middle of the stack at 5000 K, held it at 3200 K for 4.5 ps, cooled it to 1400 K in 9 ps and then to 100 K, and relaxed it. r²SCAN at 500 eV (PAW, Γ point, dipole correction) then relaxed it for up to 12 steps, towards 0.12 eV/Å. Atoms tagged 0 stayed where the potentials put them, and those tagged 2 moved as one body. The undoped stacks' and crystalline oxides' values were calculated beforehand in the DFT code, with the same PAW files. A threshold shift is the vacuum step of a blank, which is the same stack with a layer of HfO₂, less this stack's.", "check_against_measurements": "This method missed its check: for six elements, differences between mean shifts were 0.32 V off, where 0.25 was allowed and predicting no change gives 0.44. That supports a large change's direction, and not its size. The other quantities are unchecked. No measured shift was compared for Be. No measured shift was compared for V.", "limits": "There is no silicon channel, gate metal or fixed charge, and the layer was put at the interface by hand. The potentials have no explicit long-range electrostatics. PET-MAD's energies favour large dipoles more than r²SCAN's do, so it probably exaggerates differences between layers. The slab's free faces can set its gap. The melt's height is fixed by an assumed volume for each oxide, which the added thickness mostly repeats.", "note": "This is one small glass. Its step scatters from glass to glass by 0.6 to 1.2 V, depending on the layer, so only the mean of many is a prediction. A state's shares are as the DFT code divides it among the atoms, and another division would give other shares.", "zero_of_the_shifts": "The blank only adds HfO₂ to HfO₂, which should shift nothing, yet its vacuum step lies 0.26 ± 0.05 V from that of the stack with no layer, for an unknown cause. So the zero of these shifts is unsure by about that much, and those from the blank were mostly more negative than the measured ones.", "threshold_shift_of_all_cells_V": {"mean": 0.004, "standard_error": 0.084, "cells": 123, "mean_from_the_stack_with_no_layer": 0.261}, "r2SCAN": {"vacuum_step_hafnia_less_silica_eV": -1.064, "slab_gap_eV": 1.831, "highest_filled_state_shares": {"O": 0.93, "Si": 0.0, "Hf": 0.05, "V": 0.01, "Be": 0.01}, "lowest_empty_state_shares": {"O": 0.26, "Si": 0.0, "Hf": 0.01, "V": 0.72, "Be": 0.01}, "threshold_shift_V": -0.638, "largest_force_left_eV_per_angstrom": 0.12, "dopants": {"Be": {"effective_coordination_number": 2.86, "oxygen_bond_angstrom": 1.544, "share_of_its_oxygens_on_Si": 0.42, "share_of_its_oxygens_on_Hf": 0.33}, "V": {"effective_coordination_number": 3.85, "oxygen_bond_angstrom": 1.705, "share_of_its_oxygens_on_Si": 0.0, "share_of_its_oxygens_on_Hf": 0.64}}, "Si_O_Si_bridges": 42, "oxygens_on_one_Si": 12, "O_O_bonds": 0}, "structure_from_the_learned_potentials": {"cell_angstrom": [10.5, 10.5, 29.0], "elements": "O O O O O Si Si Si Si O Si Si O O O O O O O O Si Si O O Si Si O O O O Si O O Si Si O O Si O O Si Si Si Si O Si O O O O O O Si Si O O O Si O O O O O Si O O O O O Si O O Hf O Hf Hf Hf Hf O O O O O O O O O O O Hf O O O O O O O O O O O O O O Hf Hf Hf O O O O O Hf Hf Hf O O O O O Hf Hf Hf Hf Hf Hf O Hf O Hf Hf O O O O O Hf Hf O O Hf O O O V V O O O Be O O O O V O O O O V Be Be O O Be O", "tags": "0110100111100100111001010110001111000011111110111000011100000000001110012211112111212112212221211212122112122121212112121221222211221111212221121111111111111111111111", "positions_angstrom": [[1.5, 6.109, 8.767], [0.789, 10.397, 11.837], [1.821, 1.044, 9.8], [9.453, 1.032, 5.44], [10.332, 4.988, 12.585], [4.208, 8.184, 6.445], [9.647, 2.476, 6.235], [9.421, 5.67, 11.405], [0.671, 10.41, 10.26], [4.054, 9.603, 10.907], [7.412, 4.335, 9.741], [3.072, 6.487, 8.634], [7.533, 4.379, 8.136], [7.898, 1.156, 14.698], [8.498, 3.562, 5.822], [2.8, 2.696, 7.759], [3.786, 1.824, 11.306], [1.5, 3.012, 12.212], [5.771, 7.668, 11.615], [9.347, 2.106, 7.798], [7.524, 4.675, 6.55], [0.55, 3.705, 13.301], [7.769, 8.031, 7.879], [3.379, 4.466, 11.026], [6.704, 9.218, 7.909], [0.369, 7.339, 9.106], [8.157, 6.432, 12.131], [3.265, 4.152, 5.675], [8.193, 6.123, 6.165], [9.105, 8.671, 5.639], [3.126, 3.189, 11.981], [5.96, 2.575, 12.845], [9.624, 0.428, 9.847], [6.81, 2.06, 11.592], [9.963, 10.041, 5.951], [0.976, 9.902, 5.432], [5.645, 8.907, 6.724], [2.952, 1.328, 8.624], [6.155, 0.66, 11.066], [3.641, 3.52, 13.472], [6.546, 6.252, 11.838], [4.886, 8.29, 10.43], [8.368, 2.419, 13.842], [8.866, 2.834, 17.899], [10.132, 6.741, 10.426], [2.338, 2.895, 6.202], [8.3, 2.086, 12.241], [3.789, 6.97, 10.1], [6.472, 5.509, 10.37], [3.351, 7.867, 7.798], [0.69, 3.065, 6.07], [9.98, 10.101, 7.574], [4.397, 5.188, 6.313], [4.61, 0.616, 10.574], [5.834, 8.818, 9.245], [5.833, 5.519, 13.055], [5.934, 4.643, 6.11], [2.359, 10.478, 6.047], [3.961, 5.355, 7.881], [3.424, 9.337, 5.625], [2.252, 0.192, 7.679], [2.692, 1.472, 5.452], [4.458, 0.77, 8.887], [8.807, 7.499, 6.772], [10.143, 7.243, 7.635], [4.354, 6.725, 5.698], [0.847, 8.839, 9.581], [8.873, 4.5, 10.432], [6.806, 2.921, 10.211], [9.003, 0.622, 8.355], [7.481, 0.161, 7.925], [1.922, 8.269, 17.491], [3.933, 4.973, 23.139], [5.083, 3.222, 23.564], [7.465, 5.083, 19.457], [2.07, 5.428, 15.936], [8.381, 10.478, 16.206], [5.417, 3.9, 14.2], [10.333, 3.231, 23.568], [1.512, 10.245, 19.962], [10.265, 3.36, 17.202], [5.173, 7.799, 17.108], [2.641, 3.229, 23.515], [7.687, 3.813, 14.416], [5.404, 4.973, 21.75], [10.038, 8.128, 18.616], [1.507, 6.358, 19.824], [5.403, 8.474, 21.748], [10.33, 10.23, 23.563], [2.536, 8.461, 19.47], [7.888, 10.229, 23.513], [7.93, 8.478, 21.556], [5.404, 1.476, 21.745], [4.03, 5.699, 15.653], [2.638, 10.226, 23.51], [6.518, 9.922, 19.895], [9.889, 8.616, 15.936], [2.682, 1.481, 21.556], [7.558, 9.205, 17.603], [2.681, 8.48, 21.551], [1.547, 3.266, 19.901], [5.08, 10.225, 23.56], [5.078, 6.723, 23.563], [7.707, 3.992, 17.674], [5.551, 9.591, 18.202], [1.269, 10.231, 22.038], [0.975, 1.893, 15.87], [7.932, 4.977, 21.558], [10.329, 6.727, 23.564], [7.94, 1.576, 17.466], [7.886, 6.732, 23.514], [10.327, 8.044, 13.16], [6.522, 3.225, 22.038], [2.666, 1.439, 19.278], [1.272, 3.232, 22.04], [5.464, 0.827, 17.425], [6.92, 6.929, 19.903], [7.933, 1.48, 21.557], [10.159, 0.607, 16.449], [7.89, 3.229, 23.515], [3.483, 5.116, 19.538], [3.931, 8.474, 23.136], [9.181, 8.478, 23.141], [5.817, 2.738, 17.905], [6.518, 6.725, 22.039], [9.184, 4.977, 23.142], [2.637, 6.73, 23.506], [3.936, 1.475, 23.139], [9.314, 2.736, 19.462], [0.468, 4.678, 18.863], [6.52, 10.226, 22.038], [0.153, 8.48, 21.751], [4.103, 2.922, 19.096], [9.188, 10.48, 19.86], [1.629, 7.094, 14.958], [5.324, 3.323, 16.106], [9.185, 1.48, 23.142], [8.273, 8.861, 19.54], [0.154, 1.484, 21.752], [2.682, 4.975, 21.554], [1.267, 6.729, 22.035], [7.848, 8.811, 14.513], [2.422, 4.847, 17.836], [0.152, 4.979, 21.749], [1.59, 7.746, 13.357], [9.167, 7.842, 14.484], [3.777, 10.002, 19.056], [9.327, 5.575, 19.24], [6.676, 5.834, 15.859], [3.235, 5.916, 11.296], [1.328, 4.03, 14.754], [8.98, 6.215, 14.872], [5.352, 5.174, 18.246], [2.142, 1.626, 17.422], [0.334, 7.79, 17.223], [3.956, 7.022, 19.538], [9.983, 2.692, 14.034], [2.386, 9.165, 13.406], [2.347, 6.659, 12.303], [5.309, 6.156, 16.759], [9.021, 1.42, 20.3], [1.553, 0.067, 13.132], [6.569, 3.323, 19.931], [0.374, 6.066, 17.06], [7.889, 5.167, 15.126], [1.631, 0.974, 14.34]]}, "structure_after_r2SCAN": {"cell_angstrom": [10.5, 10.5, 29.0], "elements": "O O O O O Si Si Si Si O Si Si O O O O O O O O Si Si O O Si Si O O O O Si O O Si Si O O Si O O Si Si Si Si O Si O O O O O O Si Si O O O Si O O O O O Si O O O O O Si O O Hf O Hf Hf Hf Hf O O O O O O O O O O O Hf O O O O O O O O O O O O O O Hf Hf Hf O O O O O Hf Hf Hf O O O O O Hf Hf Hf Hf Hf Hf O Hf O Hf Hf O O O O O Hf Hf O O Hf O O O V V O O O Be O O O O V O O O O V Be Be O O Be O", "tags": "0110100111100100111001010110001111000011111110111000011100000000001110012211112111212112212221211212122112122121212112121221222211221111212221121111111111111111111111", "positions_angstrom": [[1.5, 6.109, 8.767], [0.823, 10.313, 11.806], [1.82, 1.036, 9.792], [9.453, 1.032, 5.44], [10.394, 4.855, 12.487], [4.208, 8.184, 6.445], [9.647, 2.476, 6.235], [9.477, 5.598, 11.363], [0.678, 10.391, 10.236], [4.075, 9.542, 10.892], [7.421, 4.305, 9.728], [3.072, 6.487, 8.634], [7.533, 4.379, 8.136], [8.031, 0.867, 14.451], [8.498, 3.562, 5.822], [2.8, 2.696, 7.759], [3.844, 1.724, 11.305], [1.611, 2.973, 12.029], [5.836, 7.644, 11.611], [9.347, 2.106, 7.798], [7.524, 4.675, 6.55], [0.619, 3.545, 13.139], [7.769, 8.031, 7.879], [3.575, 4.353, 10.912], [6.704, 9.218, 7.909], [0.373, 7.332, 9.094], [8.253, 6.403, 12.138], [3.265, 4.152, 5.675], [8.193, 6.123, 6.165], [9.105, 8.671, 5.639], [3.237, 3.129, 11.909], [5.998, 2.474, 12.729], [9.63, 0.413, 9.84], [6.839, 1.971, 11.476], [9.963, 10.041, 5.951], [0.976, 9.902, 5.432], [5.645, 8.907, 6.724], [2.952, 1.328, 8.624], [6.209, 0.568, 10.95], [3.723, 3.526, 13.401], [6.635, 6.239, 11.825], [4.929, 8.246, 10.427], [8.492, 2.174, 13.668], [9.076, 2.503, 17.652], [10.138, 6.693, 10.388], [2.338, 2.895, 6.202], [8.343, 1.95, 12.059], [3.856, 6.923, 10.077], [6.54, 5.521, 10.353], [3.351, 7.867, 7.798], [0.69, 3.065, 6.07], [9.98, 10.101, 7.574], [4.397, 5.188, 6.313], [4.644, 0.543, 10.541], [5.849, 8.797, 9.24], [5.953, 5.454, 13.014], [5.934, 4.643, 6.11], [2.359, 10.478, 6.047], [3.961, 5.355, 7.881], [3.424, 9.337, 5.625], [2.252, 0.192, 7.679], [2.692, 1.472, 5.452], [4.458, 0.77, 8.887], [8.807, 7.499, 6.772], [10.143, 7.243, 7.635], [4.354, 6.725, 5.698], [0.857, 8.824, 9.554], [8.88, 4.436, 10.417], [6.786, 2.89, 10.138], [9.003, 0.622, 8.355], [7.481, 0.161, 7.925], [2.141, 8.01, 17.232], [4.151, 4.618, 22.868], [5.301, 2.868, 23.293], [7.683, 4.744, 19.2], [2.297, 5.159, 15.692], [8.591, 10.157, 15.911], [5.544, 3.796, 14.109], [10.551, 2.877, 23.297], [1.727, 9.89, 19.691], [10.463, 3.036, 16.953], [5.348, 7.52, 16.914], [2.859, 2.875, 23.244], [7.825, 3.548, 14.293], [5.622, 4.619, 21.479], [10.252, 7.798, 18.319], [1.696, 6.005, 19.559], [5.621, 8.12, 21.477], [10.548, 9.876, 23.292], [2.773, 8.123, 19.202], [8.106, 9.875, 23.242], [8.148, 8.124, 21.285], [5.622, 1.122, 21.474], [4.262, 5.458, 15.441], [2.856, 9.872, 23.24], [6.741, 9.589, 19.638], [10.031, 8.279, 15.672], [2.9, 1.127, 21.285], [7.78, 8.886, 17.342], [2.899, 8.126, 21.28], [1.766, 2.937, 19.632], [5.298, 9.871, 23.29], [5.296, 6.369, 23.292], [7.904, 3.643, 17.396], [5.793, 9.312, 17.943], [1.487, 9.877, 21.767], [1.185, 1.644, 15.63], [8.15, 4.623, 21.287], [10.547, 6.373, 23.293], [8.23, 1.208, 17.21], [8.104, 6.377, 23.243], [10.505, 7.767, 12.997], [6.74, 2.871, 21.767], [2.864, 1.08, 19.03], [1.49, 2.877, 21.769], [5.709, 0.528, 17.145], [7.136, 6.584, 19.63], [8.151, 1.126, 21.286], [10.398, 0.26, 15.971], [8.108, 2.874, 23.244], [3.672, 4.736, 19.281], [4.149, 8.12, 22.865], [9.399, 8.124, 22.87], [6.007, 2.417, 17.679], [6.736, 6.371, 21.768], [9.402, 4.623, 22.871], [2.855, 6.376, 23.236], [4.154, 1.121, 22.868], [9.504, 2.422, 19.221], [0.677, 4.367, 18.612], [6.738, 9.872, 21.767], [0.371, 8.126, 21.48], [4.304, 2.57, 18.851], [9.402, 10.141, 19.585], [1.806, 6.903, 14.869], [5.441, 3.055, 15.932], [9.403, 1.126, 22.872], [8.503, 8.518, 19.264], [0.372, 1.13, 21.481], [2.9, 4.621, 21.283], [1.485, 6.375, 21.764], [7.958, 8.488, 14.315], [2.631, 4.498, 17.558], [0.37, 4.625, 21.478], [1.744, 7.56, 13.267], [9.263, 7.497, 14.255], [4.003, 9.67, 18.79], [9.522, 5.262, 18.926], [6.878, 5.551, 15.74], [3.414, 5.786, 11.222], [1.379, 3.829, 14.589], [9.162, 5.89, 14.755], [5.552, 4.844, 18.045], [2.308, 1.279, 17.192], [0.566, 7.488, 16.927], [4.14, 6.645, 19.278], [10.11, 2.434, 13.796], [2.497, 9.009, 13.277], [2.522, 6.447, 12.265], [5.498, 5.881, 16.609], [9.205, 1.08, 20.02], [1.757, -0.059, 12.979], [6.784, 2.97, 19.659], [0.616, 5.758, 16.831], [8.102, 4.831, 15.088], [2.01, 0.931, 14.076]]}, "run_times": ["melt and quench of 2 cells with the learned potential PET-MAD, 64 runs (166 atoms): 1,975 to 5,824 s each on 4 vCPUs (AMD EPYC, Intel Xeon).", "r²SCAN relaxation, 127 runs (166 atoms): 112 to 1,187 s each on 16 vCPUs (AMD EPYC, Intel Xeon).", "HSE06 single point, 4 runs (166 atoms): 580 to 856 s each on 16 vCPUs (AMD EPYC, Intel Xeon)."]}